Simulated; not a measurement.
{"formula": "Zn2AlSb(OH)12", "space_group": "P-3", "property": "effective masses", "method": {"name": "r²SCAN+rVV10 without spin–orbit coupling or phonons, as the bare bands' conductivity masses, averaged over each edge's carriers at 300 K", "program": "The DFT code and BoltzTraP2 26.3.1", "known_error": "In our tests against HSE06 with spin–orbit coupling, r²SCAN's mean masses were 8% off for the electrons of 12 semiconductors and 13% off for the holes of nine, which were mostly too light."}, "notes": ["A carrier's mass is the harmonic mean over directions.", "The distance to the next band is the least at one k-point, among the states within 0.1 eV of the edge.", "Values are capped at 50 mₑ. A heavier mass is only rough, and the interpolation's noise can make it far too light.", "Coordinates of k are in the reciprocal axes of the conventional cell.", "The remaining notes are on the crystal's structure and ground state.", "The gap in r²SCAN+rVV10 is typically 20 to 30% too narrow, by our tests."], "structure": {"cell": {"a": 5.361, "c": 9.74}, "sites": [["Zn", "2d", "1/3", "2/3", 0.0096], ["Al", "1a", 0, 0, 0], ["Sb", "1b", 0, 0, 0.5], ["O", "6g", 0.0045, 0.3071, 0.8983], ["O", "6g", 0.1315, 0.3398, 0.6198], ["H", "6g", 0.0325, 0.3118, 0.7992], ["H", "6g", 0.12, 0.6578, 0.6142]], "relaxed_in": "r²SCAN+rVV10", "starting_structure": "a calculated one from the Materials Project"}, "values": {"electron_mass_mₑ": 0.49, "electron_masses_by_direction_mₑ": {"in the ab plane": 0.43, "along c": 0.7}, "electron_density_of_states_mass_mₑ": 0.49, "effective_density_of_conduction_states_at_300_K_per_cm3": 8.7e+18, "conduction_bottom_at": "Γ", "distance_to_the_next_conduction_band_eV": 1.69, "hole_mass_mₑ": 2.5, "hole_masses_by_direction_mₑ": {"in the ab plane": 1.7, "along c": "over 50"}, "hole_density_of_states_mass_mₑ": 5.7, "effective_density_of_valence_states_at_300_K_per_cm3": 3.4e+20, "valence_top_at": "near k = (0.33, 0.33, 0.44)", "distance_to_the_next_valence_band_eV": 0.35}, "ground_state": {"method": "r²SCAN+rVV10", "program": "dft", "energy_above_hull_meV_per_atom": 4, "magnetic_order": "none"}, "notes_on_the_results": {"notes": ["Holes, whose edge lies at a point near k = (0.33, 0.33, 0.44): 1.67 mₑ in the ab plane and 2500 along c, with a harmonic mean of 2.50. Their density-of-states mass, with all bands and valleys, is 5.67 mₑ. At the edge's own wavevector, the next band lies 0.53 eV lower. Among the states within 0.1 eV of the edge, that vertical distance falls to about 0.35 eV."]}, "run_times": {"this_property": ["r²SCAN+rVV10 single point with band energies, 5 runs (28 atoms, 48 k-points): from 8 s (bands at 91 k-points) to 46 s (bands at 320 k-points) on 16 vCPUs (Intel Xeon), summing to 95 s.", "r²SCAN+rVV10 single point with band energies (28 atoms, 48 k-points, bands at 1 k-point): 7 s on 4 vCPUs (AMD EPYC).", "BoltzTraP2, band interpolation and Boltzmann transport (28 atoms, 3 bands, 301 irreducible k-points): 4 s on 4 vCPUs (Intel Xeon).", "Together these used 26 vCPU-minutes."]}}